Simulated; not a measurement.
{"formula": "CaMg5Bi4", "space_group": "P-3m1", "property": "phonon spectrum", "method": {"name": "harmonic phonons by finite displacements in r²SCAN+rVV10", "program": "The DFT code for the forces and phonopy 4.13 for the interpolation, with our own scripts for the force constants and sums", "known_error": "In our tests of r²SCAN on insulators without moments, the highest optical frequency at Γ, without any longitudinal shift, was typically 1.3% from the measured one (91 crystals) and the entropy at 298 K 1.2% (62), with nine in ten within about 6 and 4%, but one soft polar mode was 30% too low."}, "notes": ["The force constants are from frozen waves at 4 distinct wavevectors, on a superlattice that is at least 9 Å across.", "The LO–TO splitting is from Born charges and ε∞ found by perturbation theory with r²SCAN.", "The optical frequencies at Γ are without the shift of the longitudinal modes.", "On a superlattice under 10 Å across the displacements may be off by 5% or more, since it has few of the long waves on which they rest.", "The sums over the modes are given whether or not the crystal survives to each temperature, and leave out anharmonicity and thermal expansion.", "An instability between the calculated wavevectors could be missed, as could a weak one to a uniform strain.", "The Debye temperature is that of a Debye spectrum with the same mean frequency, and can lie far from the usual one, which rests on the sound waves.", "The dispersion's lines are in the reciprocal axes of the conventional cell, and run from Γ up to the wave that doubles the primitive cell. A point with * is interpolated, which is least sure for the lowest branches, and can make a real mode imaginary. At ζ = 0 the longitudinal modes have their shift for that direction. On a superlattice under 10 Å across, a low mode with * can be off by half or more, as one was in our test of HfVGe.", "The vibrations are calculated without spin–orbit coupling, which can shift them with such heavy atoms.", "The remaining notes are on the crystal's structure and ground state.", "Without spin–orbit coupling, the gap in r²SCAN+rVV10 of a compound of Pb, Bi or Po can be far wider than the real one, as it is in PbTe and Bi₂Te₃.", "With spin–orbit coupling a gap in r²SCAN+rVV10 is usually too narrow, so it needn't be nearer the real one than the gap without."], "values": {"has_imaginary_modes": false, "highest_frequency_cm-1": 280, "optical_frequencies_at_gamma_cm-1": [36, 36, 42, 42, 59, 59, 61, 75, 88, 123, 123, 139, 139, 145, 181, 202, 202, 202, 202, 212, 222, 227, 227, 228, 228, 238, 242], "highest_longitudinal_frequency_at_gamma_cm-1": 245, "frequencies_at_zone_boundary_cm-1": {"A": [17, 17, 24, 24, 37, 39, 51, 51, 55, 55, 84, 84, 123, 123, 139, 139, 182, 186, 202, 202, 203, 203, 217, 218, 227, 227, 228, 228, 242, 243], "M": [29, 36, 40, 52, 55, 60, 62, 66, 72, 78, 85, 91, 109, 120, 136, 138, 142, 154, 182, 184, 188, 193, 195, 196, 224, 227, 242, 252, 257, 280], "L": [31, 32, 49, 50, 57, 58, 59, 61, 77, 78, 86, 88, 110, 120, 136, 137, 142, 155, 183, 183, 191, 193, 194, 194, 225, 226, 240, 247, 270, 275]}, "dispersion_cm-1": {"(ζ, 0, 0)": {"ζ = 0": [0, 0, 0, 36, 36, 41, 42, 59, 59, 61, 75, 88, 123, 134, 139, 145, 150, 181, 202, 202, 202, 212, 222, 224, 227, 227, 228, 234, 238, 242], "ζ = 1/4*": [26, 34, 37, 41, 48, 56, 60, 61, 68, 79, 81, 83, 118, 134, 136, 141, 147, 151, 194, 196, 198, 200, 204, 206, 226, 227, 238, 245, 250, 261], "ζ = 1/2": [29, 36, 40, 52, 55, 60, 62, 66, 72, 78, 85, 91, 109, 120, 136, 138, 142, 154, 182, 184, 188, 193, 195, 196, 224, 227, 242, 252, 257, 280]}, "(ζ, ζ, 0)": {"ζ = 0": [0, 0, 0, 36, 36, 41, 42, 59, 59, 61, 75, 88, 123, 134, 139, 145, 150, 181, 202, 202, 202, 212, 222, 224, 227, 227, 228, 234, 238, 242], "ζ = 1/3*": [48, 51, 51, 55, 55, 59, 71, 75, 75, 78, 82, 82, 96, 131, 132, 132, 146, 146, 176, 176, 182, 182, 206, 216, 238, 242, 242, 244, 255, 255], "ζ = 1/2": [29, 36, 40, 52, 55, 60, 62, 66, 72, 78, 85, 91, 109, 120, 136, 138, 142, 154, 182, 184, 188, 193, 195, 196, 224, 227, 242, 252, 257, 280]}, "(0, 0, ζ)": {"ζ = 0": [0, 0, 0, 36, 36, 41, 41, 59, 59, 61, 75, 88, 123, 123, 139, 139, 180, 188, 202, 202, 202, 202, 212, 223, 227, 227, 228, 228, 238, 245], "ζ = 1/4*": [10, 10, 20, 30, 30, 47, 47, 53, 58, 58, 79, 87, 123, 123, 139, 139, 181, 187, 202, 202, 203, 203, 214, 221, 227, 227, 228, 228, 240, 244], "ζ = 1/2": [17, 17, 24, 24, 37, 39, 51, 51, 55, 55, 84, 84, 123, 123, 139, 139, 182, 186, 202, 202, 203, 203, 217, 218, 227, 227, 228, 228, 242, 243]}}, "density_of_states": {"bin_width_cm-1": 20, "percent_of_modes": [0, 7, 14, 11, 7, 3, 9, 8, 2, 11, 8, 8, 9, 3]}, "mean_frequency_cm-1": 138, "mean_frequency_by_element_cm-1": {"Ca": 142, "Mg": 192, "Bi": 71}, "debye_temperature_of_the_mean_frequency_K": 266, "widest_gap_cm-1": 0, "zero_point_energy_meV_per_atom": 25.7, "vibrational_free_energy_meV_per_atom": {"50 K": 24, "100 K": 18, "200 K": -7, "298 K": -44, "600 K": -199, "1000 K": -465}, "vibrational_entropy_J_per_K_mol_atoms": {"50 K": 7.1, "100 K": 16.8, "200 K": 31.0, "298 K": 40.3, "600 K": 57.3, "1000 K": 69.9}, "isochoric_heat_capacity_J_per_K_mol_atoms": {"50 K": 10.3, "100 K": 17.7, "200 K": 22.6, "298 K": 23.8, "600 K": 24.7, "1000 K": 24.8}, "isochoric_specific_heat_at_298_K_J_per_g_K": 0.239, "mean_on_site_force_constant_N_per_m": {"Ca": 50, "Mg": 57, "Bi": 83}, "rms_displacement_along_one_axis_at_298_K_Å": {"Ca": 0.123, "Mg": 0.136, "Bi": 0.116}, "rms_displacement_along_one_axis_at_0_K_Å": {"Ca": 0.058, "Mg": 0.066, "Bi": 0.038}, "rms_displacement_by_axis_at_298_K_Å": {"Ca": {"c": 0.118, "perpendicular to c": 0.126}, "Mg": {"c": 0.135, "perpendicular to c": 0.136}, "Bi": {"c": 0.111, "perpendicular to c": 0.119}}}, "structure": {"cell": {"a": 4.69, "c": 15.036}, "sites": [["Ca", "1a", 0, 0, 0], ["Mg", "1b", 0, 0, 0.5], ["Mg", "2d", "1/3", "2/3", 0.1919], ["Mg", "2d", "1/3", "2/3", 0.6795], ["Bi", "2d", "1/3", "2/3", 0.3911], ["Bi", "2d", "1/3", "2/3", 0.8766]], "relaxed_in": "r²SCAN+rVV10", "starting_structure": "a calculated one, made by putting other elements into a structure from the Materials Project or the Crystallography Open Database and relaxing it with the learned potential PET-OMat"}, "ground_state": {"method": "r²SCAN+rVV10", "program": "dft", "energy_above_hull_meV_per_atom": 1, "magnetic_order": "none"}, "notes_on_the_results": {"notes": ["The zone's boundary is listed only where a wave doubles the cell. The softest mode there has 85% of its kinetic energy on Bi, and moves the atoms mostly perpendicular to c.", "The spectrum has no gap wider than 6 cm⁻¹."]}, "run_times": {"this_property": ["r²SCAN+rVV10 single point (10 atoms, 288 k-points): 20 s on 4 vCPUs (AMD EPYC).", "r²SCAN+rVV10 single point, 39 runs: from 19 s (10 atoms, 288 k-points) to 62 s (20 atoms, 144 k-points) on 16 vCPUs (AMD EPYC), summing to 27 min.", "r²SCAN DFPT permittivity and Born charges with their ground state (10 atoms, 192 k-points, 720-point k-mesh for the density and further k-points of its own for the field's response): 2.1 min on 16 vCPUs (AMD EPYC).", "phonopy, phonon spectrum and thermal properties from given force constants (10 atoms): 3 s on 4 vCPUs (Intel Xeon).", "phonopy, phonon density of states from given force constants (10 atoms): 3 s on 4 vCPUs (Intel Xeon).", "phonopy, phonon dispersion from given force constants (10 atoms): 2 s on 4 vCPUs (Intel Xeon).", "Together these used 7.7 vCPU-hours."]}}